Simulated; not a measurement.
{"property": "core-level binding energies and their shifts (XPS)", "surface": "amorphous HfO₂ with 6.7 F per nm²", "species": "RuCp2 (bis(cyclopentadienyl)ruthenium), adsorbed whole. Its Ru is bonded to 1 Hf of the surface.", "structure_from": "r²SCAN+rVV10 in our DFT code relaxed it, after a search with a learned potential. It's the lowest structure found in which the adsorbate stays whole, and its reactions, which may lead lower, weren't searched for. In that functional it lies at -1.10 eV from the clean slab and the free adsorbate.", "series": ["Core levels after adsorption of compounds of Ru on amorphous HfO₂ with 6.7 F per nm², changing the ligands", "Core levels after adsorption of the compounds MCp2 on amorphous HfO₂ with 6.7 F per nm², changing the central atom M", "Core levels after adsorption of RuCp2 on amorphous HfO₂, changing how the surface is ended"], "slab": "The slab was cut from a glass that the learned potential PET-MAD-S 1.6 quenched from the melt, and that r²SCAN+rVV10 relaxed to zero stress. Its lower part is held, and carries three split water molecules. That potential placed the water, and annealed the slab, and r²SCAN+rVV10 then chose among several forms. The top's F atoms took the places of the hydroxyls from four split water molecules. Here its cell has 55 O, 28 Hf, 8 F, 16 H, Ru and 10 C in all, on 1.19 nm², which makes 0.84 of the added species per nm². This is one patch of 1.2 nm² of one glass, whose sites differ from each other and from other patches'. The clean face is metastable, as a rearranged form of a slab of 97 atoms lies about 0.3 eV lower in r²SCAN+rVV10.", "definition": "A binding energy is the energy that takes one electron out of that atom's core shell, with the other electrons relaxed and the nuclei held, as in the main line of an X-ray photoelectron spectrum (XPS). It counts from the clean face's vacuum level, with the substrate's own lines held where they are on the clean face, as spectra are aligned in practice. A measured spectrum counts from the sample's Fermi level, and so lies several eV lower, so it's the distances between the lines here, the substrate's included, that compare with one. A shift is this line less the other, so that a positive one is a higher binding energy. Its initial-state part is the change in the depth of the shell's Kohn–Sham level without a hole, and its final-state part is the rest, which is negative where the hole is better screened. Satellites, multiplets and vibrations are left out.", "method": "Plane-wave PAW DFT in VASP 6.6.1, in r²SCAN, HSE06 and PBEsol, all on that one structure, with a cutoff of 450 eV, real-space projectors, Gaussian smearing of 0.05 eV, the Γ point, and the Coulomb kernel cut off across the vacuum. The PAW files are O, Hf_sv_GW, F, H, Ru and C. Each energy is the difference of two self-consistent total energies, with and without the hole (ΔSCF). The hole is spherical and has no spin, and the rest of the core is frozen. The runs have no spin. The electron leaves the slab. Our own classical correction turns the thin slab, with a hole in every cell, into a thick solid with one hole. It treats the hole as a charge in a layered dielectric (after Komsa and Pasquarello, Phys. Rev. Lett. 110, 095505, 2013), whose permittivity is the slab's own answer to a field in r²SCAN. With a hole the bands' fillings are held, with few or no empty bands, so VASP's warnings of too few bands and of their order are expected. The energy is minimised until a step gains under 3 meV, or for at most 16 steps (twice, if those still gain over 30), in PBEsol from the ground state's orbitals, and then in each other functional from the last one's. That aims at the state which grows out of the ground state, though where the hole pulls an empty level down, electrons can drift into it. Charges are Bader's, from critic2, and count the hole's own. They're only a rough guide to a shift, since a hole makes its atom's basin swell, and the border between two atoms of one element moves easily. So a species' gain of Bader electrons overstates what the hole draws from the slab, most of all where its atom is bonded to the surface. A bond here is a distance within about 0.4 Å of the sum of two covalent radii.", "scale": "The calculation gives only differences, so each functional is made to match one measured line of each element, which no shift depends on: Ru 3d5/2 at 280 eV from the Fermi level in ruthenium (as given by the X-Ray Data Booklet), with HSE06 made to match r²SCAN on RuCp2 gas instead; C 1s at 290.84 eV in CH4 gas (as given by Wang and Chong, 2025); Hf 4f7/2 at 14.2 eV from the Fermi level in hafnium (as given by the X-Ray Data Booklet), with HSE06 made to match r²SCAN on HfCl4 gas instead; O 1s at 539.9 eV in H2O gas (as given by Ozaki et al., 2016). ", "known_errors": "Our lab check was on OH, water and small molecules on oxides, half of them on TiO₂. r²SCAN missed 14 measured shifts between two lines of one element in one sample by 0.30 eV on average, or 11% of their mean size (HSE06 by 0.31 eV and PBEsol by 0.29 eV), and by 1.1 at most, and had the right sign in 14 of the 14 of 0.2 eV or more. It missed 4 distances between lines of unlike elements by 0.34 eV on average, or 0.16% (HSE06 by 0.26 eV and PBEsol by 0.53 eV), and by 0.5 at most. That met our own marks. It had no case like this one, with such a species on this sort of substrate, so these values' errors may be larger. A transition metal's own line in a compound is less sure: r²SCAN missed 6 measured shifts of Ti, Cr, Fe and Co between gases by 0.45 eV on average, or 18% (HSE06 by 0.30 eV). The scale of Ru and Hf is set in a metallic crystal, and carries over to other materials less well. On such scales r²SCAN's binding energies of gases were off from measurements by -0.1 to +0.1 eV for Sn, -1.2 to -0.3 eV for Ti, -1.1 to -0.3 eV for Cr, +0.3 to +0.4 eV for Fe and +0.2 to +0.9 eV for Co (at most 0.3%), and no other element was tested. A distance between such a line and another element's has that error too, and shifts between like compounds should be surer. On the molecules by which we chose the PAW files, r²SCAN's shifts differed on average from those of all-electron PySCF, whose whole core relaxes, by 0.34 eV for Ru (5%; 3 molecules; 0.07 eV in the final-state part alone), 0.05 eV for C (1%; 10 molecules; 0.03 eV in the final-state part alone), 0.04 eV for Hf (2%; 3 molecules; 0.25 eV in the final-state part alone) and 0.03 eV for O (2%; 8 molecules; 0.05 eV in the final-state part alone). In tests on a few insulators and semiconductors, a line moved by 0.03 eV on average and 0.16 at most with the holes twice as far apart, at the same coverage (21 holes, in PBEsol); by 0.03 eV on average and 0.10 at most with a thicker slab (9 holes, in PBEsol); by 0.01 eV on average and 0.08 at most with a finer k-mesh (15 holes, in PBEsol); by 0.03 eV on average and 0.13 at most with a cutoff of 600 eV and exact projectors (9 holes, in r²SCAN). Between our thin slabs of one compound, the distance of the substrate's own lines from each other varies by up to about 0.4 eV (0.7 in SrTiO₃). No shift of a surface species from a free molecule was checked against measurements, and such a one also has the error of the face's vacuum level. The lines are for this coverage, and include the field of the species in the other cells. In three PBEsol tests outside metals, a quarter of the coverage moved a line by 0.14 to 0.37 eV, or 14 to 27% of the species' change to the vacuum level. A line also depends on its structure: bonds 0.02 Å shorter moved one molecule's Hf 4f by 0.22 eV.", "substrate": {"about": "Its own lines are of a hole on one atom near the clean slab's middle, which is only 7 Å under its outermost atoms, moved by their initial-state shifts to the mean of that element's atoms there.", "binding_energy_eV": {"Hf 4f7/2": {"r²SCAN": 21.88, "HSE06": 21.89, "PBEsol": 21.55}, "O 1s": {"r²SCAN": 535.63, "HSE06": 535.63, "PBEsol": 535.78}}, "standard_deviation_of_those_atoms'_levels_in_r²SCAN_eV": {"Hf": 0.26, "O": 0.31}, "electronic_permittivity_in_the_slab's_middle_in_r²SCAN": 4.3, "change_of_the_vacuum_level_from_the_clean_face's_in_r²SCAN_eV": -0.95}, "lines": [{"line": "Ru 3d5/2", "atom": "Ru1", "which_is": "Ru in RuCp2, bonded to 10 C, and to Hf of the surface", "atoms_like_it_with_itself": 1, "bond_lengths_ang": {"C": "2.17 to 2.21", "surface Hf": [3.57]}, "height_over_the_clean_face's_outermost_heavy_atom_ang": 0.0, "binding_energy_eV": {"r²SCAN": 286.3, "HSE06": 286.3, "PBEsol": 286.17}, "shifts": [{"from": "free RuCp2's Ru bonded to 10 C", "eV": {"r²SCAN": 0.53, "HSE06": 0.53, "PBEsol": 0.45}, "initial-state_part_in_r²SCAN_eV": 1.59, "final-state_part_in_r²SCAN_eV": -1.06}], "in_r²SCAN": {"bader_charge_without_and_with_the_hole_e": [0.58, 0.37], "species'_gain_of_bader_electrons_with_the_hole": 0.11, "correction_for_the_hole's_images_already_included_eV": 2.93}}, {"line": "C 1s", "atom": "C2", "which_is": "C in RuCp2, bonded to H, 2 C and Ru", "atoms_like_it_with_itself": 10, "bond_lengths_ang": {"H": [1.08], "C": [1.42, 1.43], "Ru": [2.17]}, "height_over_the_clean_face's_outermost_heavy_atom_ang": 0.3, "binding_energy_eV": {"r²SCAN": 290.53, "HSE06": 290.61, "PBEsol": 290.58}, "shifts": [{"from": "free RuCp2's C bonded to H, 2 C and Ru", "eV": {"r²SCAN": 0.44, "HSE06": 0.44, "PBEsol": 0.36}, "initial-state_part_in_r²SCAN_eV": 1.37, "final-state_part_in_r²SCAN_eV": -0.93}], "in_r²SCAN": {"bader_charge_without_and_with_the_hole_e": [-0.15, -1.2], "species'_gain_of_bader_electrons_with_the_hole": 0.09, "range_of_the_like_atoms'_initial-state_shifts_from_this_one_eV": [-0.09, 0.1], "correction_for_the_hole's_images_already_included_eV": 2.96}}, {"line": "Hf 4f7/2", "atom": "Hf3", "which_is": "surface Hf bonded to 5 O and F, and to Ru of the species", "atoms_like_it_with_itself": 1, "bond_lengths_ang": {"O": [1.97, 2.03, 2.11, 2.16, 2.59], "F": [2.13], "species Ru": [3.57]}, "height_over_the_clean_face's_outermost_heavy_atom_ang": -3.3, "binding_energy_eV": {"r²SCAN": 22.57, "HSE06": 22.63, "PBEsol": 22.19}, "shifts": [{"from": "the substrate's own line", "eV": {"r²SCAN": 0.69, "HSE06": 0.74, "PBEsol": 0.64}, "initial-state_part_in_r²SCAN_eV": 0.78, "final-state_part_in_r²SCAN_eV": -0.09}], "in_r²SCAN": {"bader_charge_without_and_with_the_hole_e": [2.61, 2.69], "correction_for_the_hole's_images_already_included_eV": 2.54}}], "agreement_of_the_functionals": {"shifts_whose_sign_they_agree_on": 3, "shifts_whose_sign_they_disagree_on": 0, "their_mean_span": "0.09 eV, or 16% of the shifts' mean size"}, "clean_face's_top_atoms'_binding_energies_in_r²SCAN_eV": ["Hf bonded to 5 O and F, 3.2 Å deep: 22.53", "Hf bonded to 6 O and F, 3.5 Å deep: 22.35", "Hf bonded to 5 F and O, 1.8 Å deep: 23.44", "Hf bonded to 3 O and 4 F, 2.7 Å deep: 22.87", "Hf bonded to 4 O and 2 F, 3.4 Å deep: 22.77"], "structure": {"about": "In Å, with z along the outward normal. The atoms with lines are numbered, and the rest of the species and the slab's nearest atoms follow.", "cell_ang": [[11.045, 0.0, 0.0], [-0.301, 10.819, 0.0], [0.0, 0.0, 26.0]], "atoms": ["Ru1 0.00 0.00 0.00", "C2 1.37 1.66 0.28", "Hf3 -1.15 -0.53 -3.34", "C -0.92 2.00 0.09", "C -0.39 1.80 -1.22", "C 1.03 1.59 -1.10", "C 0.17 1.91 1.01", "H -1.95 2.21 0.33", "H -0.95 1.93 -2.13", "H 1.72 1.38 -1.90", "H 2.36 1.54 0.69", "H 0.09 2.02 2.09", "C -0.55 -2.02 -0.65", "C -1.34 -1.67 0.48", "C -0.46 -1.43 1.57", "C 0.88 -1.65 1.11", "C 0.83 -2.01 -0.27", "H -0.93 -2.41 -1.59", "H -2.42 -1.60 0.49", "H -0.75 -1.14 2.57", "H 1.78 -1.53 1.70", "H 1.69 -2.22 -0.89", "O -1.94 -1.21 -5.01", "O -0.14 0.94 -4.29", "O 0.86 -1.18 -3.35", "F -2.79 -0.67 -1.98", "O -2.53 1.11 -3.63", "O -0.76 -3.07 -3.71", "O -0.31 -6.96 -3.89", "O 3.35 -3.07 -2.76", "O 2.07 2.29 -4.41", "O 3.62 0.32 -3.61", "F -3.75 2.65 -1.80", "Hf 1.78 0.20 -4.66", "F -1.86 -6.17 -1.74", "Hf -1.55 2.33 -5.05", "Hf 4.02 2.44 -3.53", "Hf 1.47 -3.08 -3.88", "O 2.97 4.16 -2.80", "Hf -1.14 -5.10 -3.40", "F 4.96 1.77 -1.77", "F -3.14 -4.55 -2.83", "O 0.85 -4.88 -3.01", "O -4.54 -0.69 -4.12", "Hf -4.33 0.75 -2.71", "Hf -1.26 -2.95 -5.87"]}, "run_times": ["the ground state of a slab in VASP, in PBEsol and then r²SCAN and then HSE06, with its answer to a field (118 atoms): 2,344 s on 16 vCPUs (Intel Xeon).", "a core hole of a slab in VASP, in PBEsol and then r²SCAN and then HSE06, 3 runs (118 atoms): 1,645 to 2,178 s each on 16 vCPUs (AMD EPYC)."]}